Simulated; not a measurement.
{"formula": "V2P3O10", "space_group": "P2_1/m", "property": "orbital make-up of the electronic states", "method": {"name": "r²SCAN+U (U = 1 eV on V), with Löwdin's projections of the states", "program": "our DFT code", "known_error": "In our tests on eleven compounds of Cr to Ni, VASP's U, which acts on other orbitals than our DFT code's, gave the d states 1 to 9 points more of the valence edge, in one made the lowest empty state another band's, and moved the d states' centre up by up to 0.4 eV and the anion's p down by up to 0.6 in the five where those were compared, while another choice of orbitals often changes a share by 10 to 60% of itself."}, "notes": ["Our DFT code projects the states on free atoms' orbitals, made orthogonal by Löwdin's method, and our own script averages over energy, so counts and shares are approximate.", "A shell's centre is the mean energy of the middle 80% of its filled states, over all its element's atoms, and its marks are the means around their 10% and 90% points. Its count includes its share of the bonds, so a formally empty shell has one too.", "Energies are from the valence-band top, and states are counted down to −12 eV. A shell may have gaps between its marks, so its centre is a mean and needn't be a level. Weight in a distant band can pull a mark far out, and the centre too.", "The U lowers the filled states of the shell that it acts on and raises the empty ones, so these figures depend on its size.", "The shares of the highest filled and the lowest empty state are means over any states that are degenerate with them. Those within 0.3 eV can differ, since a flatter band nearby can outweigh that state.", "The rest of the states lies in shells that aren't named, such as most elements' outer s, or in no orbital, as between the atoms. Most metals' empty p shells aren't projected on, so their neighbours' counts and shares take in part of that weight.", "The remaining notes are on the crystal's structure and ground state.", "In our tests on oxides, the gap in r²SCAN with a U missed measured ones by 0.5 eV on average, and was about as often too wide as too narrow.", "r²SCAN+U can choose the wrong magnetic order, or give one to a crystal that really has none."], "caution": "Some of these results are doubtful; see the notes after them.", "structure": {"cell": {"a": 4.748, "b": 8.324, "c": 8.94, "beta": 98.43}, "sites": [["V", "4f", 0.0391, 0.0777, 0.3356], ["P", "2e", 0.3293, 0.25, 0.8136], ["P", "2e", 0.4628, 0.25, 0.1483], ["P", "2e", 0.606, 0.25, 0.5447], ["O", "2e", 0.299, 0.25, 0.4614], ["O", "2e", 0.5099, 0.25, 0.9748], ["O", "2e", 0.5917, 0.25, 0.7188], ["O", "2e", 0.7781, 0.25, 0.2277], ["O", "4f", 0.1664, 0.0981, 0.7841], ["O", "4f", 0.2334, 0.5976, 0.4876], ["O", "4f", 0.3142, 0.0972, 0.1811]], "relaxed_in": "r²SCAN+U (U = 1 eV on V)", "starting_structure": "a calculated one from the Materials Project"}, "values": {"filled_shells": {"V 3d": {"electrons_per_atom": 3.2, "centre_eV": -1.63, "lower_mark_eV": -6.7, "upper_mark_eV": -0.1}, "P 3p": {"electrons_per_atom": 1.0, "centre_eV": -7.48, "lower_mark_eV": -10.1, "upper_mark_eV": -4.2}, "O 2p": {"electrons_per_atom": 4.9, "centre_eV": -5.21, "lower_mark_eV": -8.6, "upper_mark_eV": -2.7}}, "shares_within_0.3_eV_of_the_valence_band_top_percent": {"V 3d": 83, "O 2p": 15, "P 3p": 1, "the rest": 2}, "shares_within_0.3_eV_of_the_conduction_band_bottom_percent": {"V 3d": 88, "O 2p": 10, "P 3p": 1, "the rest": 1}, "shares_of_the_highest_filled_state_percent": {"V 3d": 81, "O 2p": 17, "the rest": 2}, "shares_of_the_lowest_empty_state_percent": {"V 3d": 89, "O 2p": 8, "P 3p": 1, "the rest": 1}}, "ground_state": {"method": "r²SCAN+U", "program": "our DFT code", "energy_above_hull_meV_per_atom": 17, "magnetic_order": "antiferromagnetic"}, "notes_on_the_results": {"notes": ["What a shell has below the lowest energy that is counted, as in the 2s bands of N, O and F, is left out, so its count can be short. That limit may run through a band here, so the marks and centres of P 3p may depend on it.", "The remaining notes are on the crystal's structure and ground state.", "The electrons with a U may settle in several states, and this is the lowest that a search found in this cell."]}, "run_times": {"this_property": ["Our DFT code, r²SCAN+U single point with density of states (30 atoms, 96 k-points, 588-point k-mesh for the density of states, spin-polarised): 4.5 min on 16 vCPUs (AMD EPYC)."]}}